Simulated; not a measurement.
{"formula": "C16H16CuN2O5", "space_group": "P-1", "property": "electric field gradients and quadrupole couplings", "method": {"name": "r²SCAN+rVV10", "program": "dft", "known_error": "In our tests on 74 crystals, none a known magnet or with a U, 83 quadrupole couplings lay typically 10% from the measured ones, but small ones can be far off, and in four salts with nearly degenerate d orbitals Fe's Mössbauer splittings were mostly 1.6 to 3 times too large."}, "notes": ["The gradients are for atoms at rest. Vzz is the tensor's principal value of largest size. A coupling is the size of eQVzz/h, for the isotope's tabulated quadrupole moment Q (Stone, IAEA, INDC(NDS)-0833, 2021). A site's number counts its element's sites in the structure's order.", "The gradients are those of the magnetic state, whose order, uneven filling of the orbitals or slight distortion can give a site a gradient or an asymmetry that the structure's symmetry forbids. Where it makes a site's atoms differ, the largest is given. An NQR line leaves out the hyperfine field of that order, which would split it.", "Our tests had no ²H, and no ¹⁴N in a molecule. Where water or a CH₃, NH₃ or NH₄ group turns, a measured coupling is an average, and can be far smaller.", "The remaining notes are on the crystal's structure and ground state.", "r²SCAN binds monovalent Cu in oxides too weakly against divalent Cu and the metal, by about 0.1 eV for each Cu atom in our test against measurement. So it makes Cu₂O unstable against CuO and Cu, though the real one is stable.", "Without a U, the gap in r²SCAN+rVV10 of a compound with moments on an open d shell can be several times too narrow.", "r²SCAN+rVV10 can choose the wrong magnetic order, or give one to a crystal that really has none."], "caution": "Some of these results are doubtful; see the notes after them.", "values": {"sites": {"N1": {"Vzz_1e21_V_per_m2": -5.61, "asymmetry": 0.02, "isotope": "14N", "quadrupole_coupling_size_MHz": 2.77, "highest_NQR_line_MHz": 2.09}, "N2": {"Vzz_1e21_V_per_m2": -5.88, "asymmetry": 0.03, "isotope": "14N", "quadrupole_coupling_size_MHz": 2.91, "highest_NQR_line_MHz": 2.2}, "H1": {"Vzz_1e21_V_per_m2": 2.65, "asymmetry": 0.05, "isotope": "2H", "quadrupole_coupling_size_MHz": 0.183, "highest_NQR_line_MHz": 0.14}, "H2": {"Vzz_1e21_V_per_m2": 2.82, "asymmetry": 0.06, "isotope": "2H", "quadrupole_coupling_size_MHz": 0.195, "highest_NQR_line_MHz": 0.149}, "H3": {"Vzz_1e21_V_per_m2": 2.74, "asymmetry": 0.05, "isotope": "2H", "quadrupole_coupling_size_MHz": 0.19, "highest_NQR_line_MHz": 0.145}, "H4": {"Vzz_1e21_V_per_m2": 2.83, "asymmetry": 0.01, "isotope": "2H", "quadrupole_coupling_size_MHz": 0.196, "highest_NQR_line_MHz": 0.147}, "H5": {"Vzz_1e21_V_per_m2": 2.74, "asymmetry": 0.04, "isotope": "2H", "quadrupole_coupling_size_MHz": 0.189, "highest_NQR_line_MHz": 0.144}, "H6": {"Vzz_1e21_V_per_m2": 2.79, "asymmetry": 0.06, "isotope": "2H", "quadrupole_coupling_size_MHz": 0.193, "highest_NQR_line_MHz": 0.147}, "H7": {"Vzz_1e21_V_per_m2": 2.77, "asymmetry": 0.05, "isotope": "2H", "quadrupole_coupling_size_MHz": 0.192, "highest_NQR_line_MHz": 0.146}, "H8": {"Vzz_1e21_V_per_m2": 2.71, "asymmetry": 0.09, "isotope": "2H", "quadrupole_coupling_size_MHz": 0.187, "highest_NQR_line_MHz": 0.144}, "H9": {"Vzz_1e21_V_per_m2": 2.76, "asymmetry": 0.08, "isotope": "2H", "quadrupole_coupling_size_MHz": 0.191, "highest_NQR_line_MHz": 0.147}, "H10": {"Vzz_1e21_V_per_m2": 2.84, "asymmetry": 0.03, "isotope": "2H", "quadrupole_coupling_size_MHz": 0.196, "highest_NQR_line_MHz": 0.148}, "H11": {"Vzz_1e21_V_per_m2": 2.78, "asymmetry": 0.05, "isotope": "2H", "quadrupole_coupling_size_MHz": 0.192, "highest_NQR_line_MHz": 0.146}, "H12": {"Vzz_1e21_V_per_m2": 2.79, "asymmetry": 0.04, "isotope": "2H", "quadrupole_coupling_size_MHz": 0.193, "highest_NQR_line_MHz": 0.146}, "H13": {"Vzz_1e21_V_per_m2": 2.74, "asymmetry": 0.06, "isotope": "2H", "quadrupole_coupling_size_MHz": 0.189, "highest_NQR_line_MHz": 0.145}, "H14": {"Vzz_1e21_V_per_m2": 3.28, "asymmetry": 0.12, "isotope": "2H", "quadrupole_coupling_size_MHz": 0.227, "highest_NQR_line_MHz": 0.177}, "H15": {"Vzz_1e21_V_per_m2": 3.56, "asymmetry": 0.11, "isotope": "2H", "quadrupole_coupling_size_MHz": 0.246, "highest_NQR_line_MHz": 0.191}, "H16": {"Vzz_1e21_V_per_m2": 2.74, "asymmetry": 0.05, "isotope": "2H", "quadrupole_coupling_size_MHz": 0.19, "highest_NQR_line_MHz": 0.145}, "Cu": {"Vzz_1e21_V_per_m2": -11.7, "asymmetry": 0.4, "Vzz_axis": "at 86° to its shortest bond (to O)", "isotope": "63Cu", "quadrupole_coupling_size_MHz": 62.2, "highest_NQR_line_MHz": 31.9}, "C1": {"Vzz_1e21_V_per_m2": 3.39, "asymmetry": 0.44}, "C2": {"Vzz_1e21_V_per_m2": 3.39, "asymmetry": 0.92}, "C3": {"Vzz_1e21_V_per_m2": 2.87, "asymmetry": 0.01}, "C4": {"Vzz_1e21_V_per_m2": 3.54, "asymmetry": 0.4}, "C5": {"Vzz_1e21_V_per_m2": 4.13, "asymmetry": 0.14}, "C6": {"Vzz_1e21_V_per_m2": 0.93, "asymmetry": 0.31}, "C7": {"Vzz_1e21_V_per_m2": -2.32, "asymmetry": 0.99}, "C8": {"Vzz_1e21_V_per_m2": 3.0, "asymmetry": 0.23}, "C9": {"Vzz_1e21_V_per_m2": 3.56, "asymmetry": 0.36}, "C10": {"Vzz_1e21_V_per_m2": 2.34, "asymmetry": 0.98}, "C11": {"Vzz_1e21_V_per_m2": 3.13, "asymmetry": 0.84}, "C12": {"Vzz_1e21_V_per_m2": 2.73, "asymmetry": 0.11}, "C13": {"Vzz_1e21_V_per_m2": 2.92, "asymmetry": 0.07}, "C14": {"Vzz_1e21_V_per_m2": 4.2, "asymmetry": 0.08}, "C15": {"Vzz_1e21_V_per_m2": 3.4, "asymmetry": 0.45}, "C16": {"Vzz_1e21_V_per_m2": 1.02, "asymmetry": 0.65}, "O1": {"Vzz_1e21_V_per_m2": 9.46, "asymmetry": 0.9, "isotope": "17O", "quadrupole_coupling_size_MHz": 5.85, "highest_NQR_line_MHz": 1.57}, "O2": {"Vzz_1e21_V_per_m2": -11.0, "asymmetry": 0.9, "isotope": "17O", "quadrupole_coupling_size_MHz": 6.81, "highest_NQR_line_MHz": 1.83}, "O3": {"Vzz_1e21_V_per_m2": -13.1, "asymmetry": 0.38, "isotope": "17O", "quadrupole_coupling_size_MHz": 8.09, "highest_NQR_line_MHz": 2.36}, "O4": {"Vzz_1e21_V_per_m2": -13.2, "asymmetry": 0.44, "isotope": "17O", "quadrupole_coupling_size_MHz": 8.15, "highest_NQR_line_MHz": 2.36}, "O5": {"Vzz_1e21_V_per_m2": -12.2, "asymmetry": 0.92, "isotope": "17O", "quadrupole_coupling_size_MHz": 7.53, "highest_NQR_line_MHz": 2.02}}}, "structure": {"cell": {"a": 7.085, "b": 10.464, "c": 10.822, "alpha": 93.69, "beta": 106.28, "gamma": 102.72}, "sites": [["N", "2i", 0.1393, 0.3098, 0.0205], ["N", "2i", 0.2515, 0.4572, 0.2439], ["H", "2i", 0.0154, 0.1231, 0.9165], ["H", "2i", 0.023, 0.1966, 0.7054], ["H", "2i", 0.097, 0.3798, 0.5794], ["H", "2i", 0.119, 0.8929, 0.5114], ["H", "2i", 0.1038, 0.5399, 0.6518], ["H", "2i", 0.2815, 0.4652, 0.4381], ["H", "2i", 0.33, 0.4932, 0.6688], ["H", "2i", 0.2853, 0.5926, 0.903], ["H", "2i", 0.3868, 0.7082, 0.0821], ["H", "2i", 0.3647, 0.0945, 1.0082], ["H", "2i", 0.3932, 0.9211, 0.2475], ["H", "2i", 0.3604, 0.1008, 0.7277], ["H", "2i", 0.4345, 0.7088, 0.4873], ["H", "2i", 0.405, 0.1522, 0.3005], ["H", "2i", 0.4526, 0.7847, 0.7831], ["H", "2i", 0.4547, 0.0821, 0.5933], ["Cu", "2i", 0.1349, 0.2638, 0.1946], ["C", "2i", 0.0071, 0.944, 0.5252], ["C", "2i", 0.0739, 0.2265, 0.9098], ["C", "2i", 0.0811, 0.2688, 0.792], ["C", "2i", 0.1231, 0.1139, 0.3958], ["C", "2i", 0.159, 0.4023, 0.7871], ["C", "2i", 0.171, 0.4552, 0.6639], ["C", "2i", 0.2158, 0.4394, 0.0181], ["C", "2i", 0.2279, 0.4879, 0.9037], ["C", "2i", 0.2359, 0.8905, 0.9065], ["C", "2i", 0.281, 0.5225, 0.1446], ["C", "2i", 0.3073, 0.524, 0.3628], ["C", "2i", 0.366, 0.6575, 0.1635], ["C", "2i", 0.3922, 0.6594, 0.3887], ["C", "2i", 0.4217, 0.729, 0.2871], ["C", "2i", 0.4038, 0.0042, 0.9815], ["C", "2i", 0.5057, 0.875, 0.3058], ["O", "2i", 0.0569, 0.9078, 0.8851], ["O", "2i", 0.1031, 0.2273, 0.363], ["O", "2i", 0.2383, 0.0514, 0.3662], ["O", "2i", 0.273, 0.7852, 0.8708], ["O", "2i", 0.4585, 0.2332, 0.267]], "relaxed_in": "r²SCAN+rVV10", "starting_structure": "a measured one from the Crystallography Open Database"}, "ground_state": {"method": "r²SCAN+rVV10", "program": "dft", "energy_above_hull_meV_per_atom": 183, "magnetic_order": "antiferromagnetic", "kind_of_order_is_decided_in_this_method": false}, "notes_on_the_results": {"notes": ["By Löwdin's projections, Cu's d orbitals hold 9.30 electrons, and dxy + dx²−y² − (dxz + dyz)/2 − dz² is −0.58, with z along the axis of Vzz. These counts move charge from anions to cations, so they compare only between sites with like neighbours, and to about 0.03 electron. A positive imbalance makes Vzz more positive, but uneven p orbitals, which aren't counted, often outweigh it.", "Where the asymmetry is near 1, Vzz's sign and axis say little.", "The remaining notes are on the crystal's structure and ground state.", "Its volume ends 7% smaller than in the measured structure from which it began. The calculation leaves out thermal and zero-point expansion.", "The magnetic order is undecided, since the lowest states are too close to rank with confidence.", "The gap depends on the order: in r²SCAN+rVV10 and on the same k-points, another state, with a net moment of 1.0 μB per formula unit, has a gap that is 0.14 eV narrower."]}, "run_times": {"this_property": ["r²SCAN+rVV10 single point with electric field gradients (80 atoms, 60 k-points, spin-polarised): 4.3 min on 16 vCPUs (AMD EPYC).", "r²SCAN+rVV10 single point (80 atoms, 60 k-points, spin-polarised): 4.5 min on 16 vCPUs (AMD EPYC).", "Together these used 2.3 vCPU-hours."]}}